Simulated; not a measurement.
{"formula": "C16H11N3O2", "space_group": "P-1", "property": "effective masses", "method": {"name": "r²SCAN+rVV10 without spin–orbit coupling or phonons, as the bare bands' conductivity masses, averaged over each edge's carriers at 300 K", "program": "The DFT code and BoltzTraP2 26.3.1"}, "notes": ["A carrier's mass is the harmonic mean over directions.", "The distance to the next band is the least at one k-point, among the states within 0.1 eV of the edge.", "A density-of-states mass gives the effective density of states at 300 K, and can lie under the conductivity mass where a band isn't parabolic.", "Values are capped at 50 mₑ. A heavier mass is only rough, and the interpolation's noise can make it far too light.", "Coordinates of k are in the reciprocal axes of the conventional cell."], "caution": "Some of these results are doubtful; see the notes after them.", "structure": {"cell": {"a": 3.71, "b": 10.851, "c": 15.606, "alpha": 77.89, "beta": 85.62, "gamma": 88.96}, "sites": [["C", "2i", 0.0099, 0.1138, 0.3639], ["C", "2i", 0.0351, 0.1484, 0.0785], ["C", "2i", 0.0464, 0.2343, 0.2157], ["C", "2i", 0.0452, 0.8769, 0.7241], ["C", "2i", 0.0981, 0.8026, 0.0099], ["C", "2i", 0.1478, 0.2161, 0.3921], ["C", "2i", 0.1574, 0.6484, 0.9289], ["C", "2i", 0.1928, 0.3357, 0.2433], ["C", "2i", 0.2062, 0.6838, 0.0145], ["C", "2i", 0.2253, 0.3909, 0.6341], ["C", "2i", 0.2412, 0.3268, 0.3312], ["C", "2i", 0.2768, 0.3824, 0.7224], ["C", "2i", 0.3053, 0.2872, 0.596], ["C", "2i", 0.4188, 0.2727, 0.7712], ["C", "2i", 0.455, 0.1778, 0.6448], ["C", "2i", 0.4873, 0.8289, 0.2679], ["H", "2i", 0.061, 0.9718, 0.588], ["H", "2i", 0.0945, 0.8609, 0.0583], ["H", "2i", 0.117, 0.4753, 0.5938], ["H", "2i", 0.1617, 0.9547, 0.7457], ["H", "2i", 0.2085, 0.4613, 0.7532], ["H", "2i", 0.2725, 0.4201, 0.1959], ["H", "2i", 0.3157, 0.6171, 0.0676], ["H", "2i", 0.3582, 0.404, 0.3536], ["H", "2i", 0.3657, 0.9121, 0.2298], ["H", "2i", 0.4619, 0.2666, 0.8399], ["H", "2i", 0.4688, 0.8991, 0.3874], ["O", "2i", 0.1723, 0.047, 0.1052], ["O", "2i", 0.2297, 0.5486, 0.9085], ["N", "2i", 0.0136, 0.7547, 0.8743], ["N", "2i", 0.197, 0.1998, 0.4824], ["N", "2i", 0.2335, 0.3016, 0.5074]], "relaxed_in": "r²SCAN+rVV10", "starting_structure": "a measured one from the Crystallography Open Database"}, "values": {"electron_mass_mₑ": 14, "electron_masses_by_direction_mₑ": {"at 2° from b": 6.2, "along a": 19, "normal to the ab plane": "over 50"}, "electron_density_of_states_mass_mₑ": 7.0, "effective_density_of_conduction_states_at_300_K_per_cm3": 4.7e+20, "conduction_bottom_at": "zone-boundary point k = (0.5, 0.5, 0)", "distance_to_the_next_conduction_band_eV": 0.25, "hole_mass_mₑ": 14, "hole_masses_by_direction_mₑ": {"at 6° from b": 7.0, "at 5° from a": 15, "normal to the ab plane": "over 50"}, "hole_density_of_states_mass_mₑ": 7.6, "effective_density_of_valence_states_at_300_K_per_cm3": 5.2e+20, "valence_top_at": "Γ", "distance_to_the_next_valence_band_eV": 0.03}, "ground_state": {"method": "r²SCAN+rVV10", "program": "dft", "energy_above_hull_meV_per_atom": 285, "magnetic_order": "none"}, "notes_on_the_results": {"notes": ["Electrons, whose edge lies at the zone-boundary point k = (0.5, 0.5, 0): 6.25 mₑ at 2° from b, 18.6 along a and 660 normal to the ab plane, with a harmonic mean of 13.9. Their density-of-states mass, with all bands and valleys, is 7.03 mₑ. At the edge's own wavevector, the next band lies 0.42 eV higher. Among the states within 0.1 eV of the edge, that vertical distance falls to about 0.25 eV.", "Holes, whose edge lies at Γ: 6.95 mₑ at 6° from b, 15.2 at 5° from a and 230 normal to the ab plane, with a harmonic mean of 14.0. Their density-of-states mass, with all bands and valleys, is 7.59 mₑ. At the edge's own wavevector, the next band lies 0.10 eV lower. Among the states within 0.1 eV of the edge, that vertical distance falls to about 0.03 eV.", "HSE06 puts the valence top at zone-boundary point k = (0, 0.5, 0), so the holes' masses may differ from these.", "The gap of these bands, 1.10 eV, is well under HSE06's with spin–orbit coupling, 2.04, so their edges may be other states than the real ones, or have other shapes.", "The remaining notes are on the crystal's structure and ground state.", "Its volume ends 6% smaller than in the measured structure from which it began. The calculation leaves out thermal and zero-point expansion.", "In our tests on crystals of molecules, so narrow a gap in r²SCAN+rVV10 was typically 25 to 40% narrower than HSE06's, which may itself be too narrow."], "on_the_method": {"known_error": "We have no test on crystals of molecules or on bands as narrow as its electrons' and holes', whose masses depend strongly on the functional, and whose real carriers often hop as small polarons."}}, "run_times": {"this_property": ["r²SCAN+rVV10 single point with band energies, 4 runs (64 atoms, 20 k-points): from 29 s (bands at 50 k-points) to 70 s (bands at 287 k-points) on 16 vCPUs, summing to 2.9 min.", "BoltzTraP2, band interpolation and Boltzmann transport (64 atoms, 5 bands, 297 irreducible k-points): 2 s on 4 vCPUs (Intel Xeon).", "Together these used 46 vCPU-minutes."]}}